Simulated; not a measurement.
{"subject": "Diffusion of Ti along the coincidence interface of Ir(111) with β-Si3N4(0001)", "series": ["Solutes and the host's own atoms diffusing along the coincidence interface of Ir(111) with β-Si3N4(0001), in which the moving element changes", "Diffusion of Ti along interfaces of Ir (fcc), in which the liner or cap changes"], "method": "Plane-wave PAW r²SCAN, at a cutoff of 570 eV, with no spin–orbit coupling, zero-point energy, tunnelling or entropy. The periodic cell has 293 sites and one defect, 13.6 Å from its images. Its size is fixed, as are the atoms at its second interface, 10.9 Å away through the Ir and 12.0 Å on the other side. The perfect crystal's cell has 108 sites, and meshes that are about as dense. A learned potential proposed the defect's forms and the hops between them, some of several atoms at once, from 4.4 Å into the Ir, where heights are negative, to 1.0 Å beyond the interface. The guest wasn't tried on the sites of the Si3N4 or inside that, where it may lie lower. An optimiser of ours then relaxed on r²SCAN's forces the forms that might be lowest, and the forms and saddles of the lowest routes, aiming at 0.03 eV/Å, on 2 k-points and with a Gaussian smearing of 0.25 eV. Those runs had no spin. It passed by those of the host's hops that the potential, corrected by the case's DFT results, put about 0.3 eV or more under their route's top. For some lesser hop it found only a path that stays under the route's top, and no saddle. Hops in which atoms pass from site to site in a ring round the cell were left out. Each relaxed hop was traced from end to end, in steps that move no atom by more than about 1 Å, so a short one may have no points but its ends and its top. No frequencies were calculated. Each energy is a single point on 16 k-points, with a search for lower electronic states, extrapolated from a smearing of 0.15 eV. There the program solves a few k-points and interpolates to the rest, and the search's trials take a coarser mesh. The other methods are such single points on r²SCAN's deciding structures, on 16 k-points, scaled to their own volume of Ir: PBEsol (480 eV, lengths × 0.9959) and RPBE (480 eV, lengths × 1.011). Lengths, charges and moments are r²SCAN's. A route is a chain of hops that carries Ti on without end, at least partly along the named direction, and its migration barrier is its highest point over that defect's lowest form. A guest and its vacancy or extra atom travel together, within about half the cell's width, so routes on which they part are left out. Each activation energy counts from the lowest state in its own cell, so where the interface binds the mover it can have a higher one than the crystal and still carry more. An activation energy adds the cost of forming that defect from the lowest state of Ti in the same cell, with the host's atoms taken from or given to the perfect crystal.", "known_errors": "In random cases without a gap, a second search, twice as hard and on another potential, changed the easiest direction's value by 0.03 eV on average (2% of the mean value), and by over 0.1 eV in 4 of 32, and the other direction's by 0.02 eV on average (1% of the mean value), and by over 0.1 eV in 3 of 32. In tests, mostly of metals' grain boundaries, a new search in a cell of about twice the area changed the easiest direction's value by 0.15 eV on average (8% of the mean value), and by over 0.1 eV in 7 of 12, and the other direction's by 0.13 eV on average (6% of the mean value), and by over 0.1 eV in 3 of 11. One ordered boundary or interface at 0 K isn't a real one, which is more disordered and has many routes.", "lab_check": "This sort missed its lab check, of activation energies along wires' interfaces. Differences between liners or caps were off by 0.39 eV, or 128% of their measured size. Real liners and caps are often amorphous, and ours are crystals.", "clean_interface": {"method": "r²SCAN", "surface_cells_of_wire_and_partner": [25, 3], "angle_between_their_shortest_lattice_vectors_deg": 30.0, "wire_strain_percent": 0, "partner_principal_strains_percent": [3.2, 3.2], "wire_thickness_A": 10.9, "partner_thickness_A": 12.0, "wire_atoms_in_a_full_layer": 25, "wire_atoms_added_at_the_interface": 0, "wires_outer_layers": [{"atoms": 25, "spacing_from_the_partners_first_layer_A": 2.03}], "pairs_across_the_interface": {"Ir-N": {"shortest_A": 2.04, "within_2.54_A": {"pairs_per_nm2": 9.4, "mean_A": 2.15}}, "Ir-Si": {"shortest_A": 2.26, "within_3.02_A": {"pairs_per_nm2": 13.7, "mean_A": 2.55}}}, "work_of_parting_one_layer_within_the_wire_J_m2": 4.24, "found_by": "learned potentials' searches over translations and the number of the wire's atoms, with the lowest forms relaxed in r²SCAN. The orientation and termination were chosen, and the interface was kept sharp."}, "in_the_perfect_crystal": [{"defect": "Ti on a site", "searched": {"PET-MAD": {"starts": 5, "forms": 1}, "r²SCAN": {"forms": 1}}, "forms": [{"form": "A", "Ti": {"neighbours_A": {"Ir": [2.7, 2.7, 2.7, 2.7, 2.7, 2.71, 2.71, 2.71, 2.71, 2.71, 2.71, 2.71]}, "next_atom_beyond_those_A": 3.83, "Voronoi_volume_A3": 14.0, "from_the_nearest_Ir_site_A": 0.0, "Bader_charge_e": 1.62}, "over_the_lowest_form_eV": {"r²SCAN": 0.0}}], "lowest_form_over_the_lowest_state_of_Ti_here_eV": {"r²SCAN": 0.0, "PBEsol": 0.0, "RPBE": 0.0}}, {"defect": "Ti in place of Ir, with one Ir vacancy", "searched": {"PET-MAD": {"starts": 20, "forms": 6, "paths": 14}, "r²SCAN": {"forms": 5, "paths": 3, "further_tops_looked_at": 3}}, "forms": [{"form": "A", "Ti": {"neighbours_A": {"Ir": [2.68, 2.68, 2.68, 2.68, 2.71, 2.71, 2.71, 2.72, 2.73, 2.73, 2.73, 2.78]}, "next_atom_beyond_those_A": 3.8, "Voronoi_volume_A3": 14.1, "from_the_nearest_Ir_site_A": 0.05, "Bader_charge_e": 1.63}, "emptiest_Ir_site_before_it_was_emptied": {"neighbours_A": {"Ir": [2.72, 2.72, 2.72, 2.72, 2.72, 2.72, 2.72, 2.72, 2.72, 2.72, 2.72, 2.72]}, "next_atom_beyond_those_A": 3.84, "Voronoi_volume_A3": 14.2}, "nearest_atom_to_that_site_now_A": 2.68, "Ti_to_that_A": 5.38, "over_the_lowest_form_eV": {"r²SCAN": 0.0}}, {"form": "B", "Ti": {"neighbours_A": {"Ir": [2.7, 2.7, 2.7, 2.7, 2.71, 2.71, 2.71, 2.71, 2.71, 2.71, 2.71, 2.71]}, "next_atom_beyond_those_A": 3.83, "Voronoi_volume_A3": 14.0, "from_the_nearest_Ir_site_A": 0.0, "Bader_charge_e": 1.62}, "emptiest_Ir_site_before_it_was_emptied": {"neighbours_A": {"Ir": [2.72, 2.72, 2.72, 2.72, 2.72, 2.72, 2.72, 2.72, 2.72, 2.72, 2.72, 2.72]}, "next_atom_beyond_those_A": 3.84, "Voronoi_volume_A3": 14.2}, "nearest_atom_to_that_site_now_A": 2.66, "Ti_to_that_A": 7.19, "over_the_lowest_form_eV": {"r²SCAN": 0.06}}, {"form": "C", "Ti": {"neighbours_A": {"Ir": [2.7, 2.7, 2.7, 2.7, 2.7, 2.7, 2.7, 2.71, 2.71, 2.71, 2.73, 2.73]}, "next_atom_beyond_those_A": 3.83, "Voronoi_volume_A3": 14.0, "from_the_nearest_Ir_site_A": 0.0, "Bader_charge_e": 1.62}, "emptiest_Ir_site_before_it_was_emptied": {"neighbours_A": {"Ir": [2.72, 2.72, 2.72, 2.72, 2.72, 2.72, 2.72, 2.72, 2.72, 2.72, 2.72, 2.72]}, "next_atom_beyond_those_A": 3.84, "Voronoi_volume_A3": 14.2}, "nearest_atom_to_that_site_now_A": 2.67, "Ti_to_that_A": 4.71, "over_the_lowest_form_eV": {"r²SCAN": 0.2}}, {"form": "D", "Ti": {"neighbours_A": {"Ir": [2.66, 2.66, 2.66, 2.66, 2.69, 2.69, 2.75, 2.75, 2.75, 2.75, 2.79]}, "next_atom_beyond_those_A": 3.73, "Voronoi_volume_A3": 15.3, "from_the_nearest_Ir_site_A": 0.1, "Bader_charge_e": 1.62}, "emptiest_Ir_site_before_it_was_emptied": {"neighbours_A": {"Ir": [2.72, 2.72, 2.72, 2.72, 2.72, 2.72, 2.72, 2.72, 2.72, 2.72, 2.72, 2.72]}, "next_atom_beyond_those_A": 3.84, "Voronoi_volume_A3": 14.2}, "nearest_atom_to_that_site_now_A": 2.62, "Ti_to_that_A": 2.62, "over_the_lowest_form_eV": {"r²SCAN": 0.29}}], "lowest_form_over_the_lowest_state_of_Ti_here_eV": {"r²SCAN": 1.58, "PBEsol": 1.83, "RPBE": 1.5}, "main_hops": [{"hop": 1, "between_forms": ["D", "D"], "atoms_that_move_A": [["Ti", 2.52]], "Ti_at_the_top": {"neighbours_A": {"Ir": [2.44, 2.45, 2.45, 2.45]}, "next_atom_beyond_those_A": 2.96, "Voronoi_volume_A3": 17.6, "Bader_charge_e": 1.63}, "top_over_its_two_ends_eV": {"r²SCAN": [1.57, 1.57]}, "top_over_the_lowest_form_eV": {"r²SCAN": 1.87}}, {"hop": 2, "between_forms": ["A", "C"], "atoms_that_move_A": [["Ir", 2.66]], "Ir_at_the_top": {"neighbours_A": {"Ir": [2.47, 2.49, 2.49, 2.52, 2.88, 2.88, 2.92, 2.93]}, "next_atom_beyond_those_A": 3.58, "Voronoi_volume_A3": 17.7, "Bader_charge_e": 0.09}, "top_over_its_two_ends_eV": {"r²SCAN": [2.79, 2.6]}, "top_over_the_lowest_form_eV": {"r²SCAN": 2.79}}, {"hop": 3, "between_forms": ["C", "D"], "atoms_that_move_A": [["Ir", 2.66]], "Ir_at_the_top": {"neighbours_A": {"Ir": [2.48, 2.49, 2.49, 2.51, 2.85, 2.9, 2.93, 2.97]}, "next_atom_beyond_those_A": 3.52, "Voronoi_volume_A3": 17.7, "Bader_charge_e": 0.06}, "top_over_its_two_ends_eV": {"r²SCAN": [2.66, 2.56]}, "top_over_the_lowest_form_eV": {"r²SCAN": 2.86}}], "lowest_route_in_any_direction": {"hops_in_a_repeat": 7, "repeat_A": 2.72, "highest_hop": 3, "migration_barrier_eV": {"r²SCAN": 2.86, "PBEsol": 2.97, "RPBE": 2.66}}}, {"defect": "Ti as an interstitial, or on a site beside an interstitial Ir atom", "not_calculated": "The learned potential put this defect's forms, and any routes that it found, over 1 eV above another's."}], "at_the_interface": [{"defect": "Ti on a site", "searched": {"PET-MAD": {"starts": 66, "forms": 49}, "r²SCAN": {"forms": 2}}, "forms": [{"form": "A", "Ti": {"height_A": -0.75, "neighbours_A": {"N": [1.93]}, "next_atom_beyond_those_A": 2.54, "Voronoi_volume_A3": 14.1, "from_the_nearest_Ir_site_A": 0.2, "Bader_charge_e": 1.73}, "over_the_lowest_form_eV": {"r²SCAN": 0.0}}], "lowest_form_over_the_lowest_state_of_Ti_here_eV": {"r²SCAN": 0.03, "PBEsol": 0.17, "RPBE": 0.0}}, {"defect": "Ti in place of Ir, with one Ir vacancy", "searched": {"PET-MAD": {"starts": 422, "forms": 459, "paths": 594}, "r²SCAN": {"forms": 45, "paths": 22, "further_tops_looked_at": 15}}, "forms": [{"form": "A", "Ti": {"height_A": -0.72, "neighbours_A": {"N": [1.94]}, "next_atom_beyond_those_A": 2.54, "Voronoi_volume_A3": 14.4, "from_the_nearest_Ir_site_A": 0.23, "Bader_charge_e": 1.73}, "emptiest_Ir_site_before_it_was_emptied": {"height_A": -1.27, "neighbours_A": {"Si": [2.26], "Ir": [2.55, 2.6, 2.64, 2.66, 2.67, 2.67, 2.68, 2.74, 2.85], "N": [2.89, 2.95]}, "next_atom_beyond_those_A": 3.65, "Voronoi_volume_A3": 13.4}, "nearest_atom_to_that_site_now_A": 2.07, "Ti_to_that_A": 4.83, "over_the_lowest_form_eV": {"r²SCAN": 0.0}}, {"form": "B", "Ti": {"height_A": -1.03, "neighbours_A": {"N": [1.96]}, "next_atom_beyond_those_A": 2.6, "Voronoi_volume_A3": 15.5, "from_the_nearest_Ir_site_A": 0.09, "Bader_charge_e": 1.68}, "emptiest_Ir_site_before_it_was_emptied": {"height_A": -1.15, "neighbours_A": {"Ir": [2.61, 2.63, 2.65, 2.67, 2.67, 2.67, 2.68, 2.74, 2.75]}, "next_atom_beyond_those_A": 3.11, "Voronoi_volume_A3": 16.7}, "nearest_atom_to_that_site_now_A": 2.6, "Ti_to_that_A": 2.68, "over_the_lowest_form_eV": {"r²SCAN": 1.27}}, {"form": "C", "Ti": {"height_A": -0.69, "neighbours_A": {"N": [1.95]}, "next_atom_beyond_those_A": 2.53, "Voronoi_volume_A3": 15.2, "from_the_nearest_Ir_site_A": 0.2, "Bader_charge_e": 1.72}, "emptiest_Ir_site_before_it_was_emptied": {"height_A": -3.3, "neighbours_A": {"Ir": [2.63, 2.65, 2.68, 2.68, 2.69, 2.69, 2.7, 2.71, 2.71, 2.71, 2.79, 2.86]}, "next_atom_beyond_those_A": 3.8, "Voronoi_volume_A3": 14.0}, "nearest_atom_to_that_site_now_A": 2.5, "Ti_to_that_A": 2.97, "over_the_lowest_form_eV": {"r²SCAN": 1.64}}, {"form": "D", "Ti": {"height_A": -0.71, "neighbours_A": {"N": [1.97]}, "next_atom_beyond_those_A": 2.61, "Voronoi_volume_A3": 15.2, "from_the_nearest_Ir_site_A": 0.18, "Bader_charge_e": 1.72}, "emptiest_Ir_site_before_it_was_emptied": {"height_A": -3.24, "neighbours_A": {"Ir": [2.66, 2.69, 2.7, 2.7, 2.71, 2.71, 2.71, 2.73, 2.73, 2.75, 2.76, 2.8]}, "next_atom_beyond_those_A": 3.81, "Voronoi_volume_A3": 14.2}, "nearest_atom_to_that_site_now_A": 2.51, "Ti_to_that_A": 2.95, "over_the_lowest_form_eV": {"r²SCAN": 1.69}}, {"form": "E", "Ti": {"height_A": -0.28, "neighbours_A": {"N": [1.93, 2.29]}, "next_atom_beyond_those_A": 2.63, "Voronoi_volume_A3": 15.4, "from_the_nearest_Ir_site_A": 0.9, "Bader_charge_e": 1.78}, "emptiest_Ir_site_before_it_was_emptied": {"height_A": -1.09, "neighbours_A": {"N": [2.04]}, "next_atom_beyond_those_A": 2.65, "Voronoi_volume_A3": 14.3}, "nearest_atom_to_that_site_now_A": 2.24, "Ti_to_that_A": 2.65, "host_atoms_well_off_their_sites": 1, "over_the_lowest_form_eV": {"r²SCAN": 1.88}}], "lowest_form_over_the_lowest_state_of_Ti_here_eV": {"r²SCAN": 0.31, "PBEsol": 0.39, "RPBE": 0.26}, "main_hops": [{"hop": 1, "between_forms": ["E", "B"], "atoms_that_move_A": [["Ti", 2.56], ["N", 1.01]], "Ti_at_the_top": {"height_A": -0.85, "neighbours_A": {"N": [1.89]}, "next_atom_beyond_those_A": 2.4, "Voronoi_volume_A3": 17.9, "Bader_charge_e": 1.71}, "top_over_its_two_ends_eV": {"r²SCAN": [1.05, 1.66]}, "top_over_the_lowest_form_eV": {"r²SCAN": 2.93}}, {"hop": 2, "between_forms": ["one that isn't listed", "one that isn't listed"], "atoms_that_move_A": [["Ir", 2.19]], "Ir_at_the_top": {"height_A": -0.74, "neighbours_A": {"N": [2.09], "Ti": [2.28], "Ir": [2.56]}, "next_atom_beyond_those_A": 2.91, "Voronoi_volume_A3": 18.3, "Bader_charge_e": -0.09}, "top_over_the_lowest_form_eV": {"r²SCAN": 3.28}}, {"hop": 3, "between_forms": ["one that isn't listed", "one that isn't listed"], "atoms_that_move_A": [["Ir", 2.86]], "Ir_at_the_top": {"height_A": -0.77, "neighbours_A": {"N": [2.33], "Si": [2.37], "Ti": [2.5], "Ir": [2.53, 2.63]}, "next_atom_beyond_those_A": 2.97, "Voronoi_volume_A3": 18.1, "Bader_charge_e": -0.46}, "top_over_the_lowest_form_eV": {"r²SCAN": 3.31}}, {"hop": 4, "between_forms": ["C", "D"], "atoms_that_move_A": [["Ir", 2.63]], "Ir_at_the_top": {"height_A": -2.8, "neighbours_A": {"Ti": [2.43], "Ir": [2.44, 2.54, 2.62, 2.72, 2.81, 2.98]}, "next_atom_beyond_those_A": 3.09, "Voronoi_volume_A3": 17.5, "Bader_charge_e": -0.15}, "top_over_its_two_ends_eV": {"r²SCAN": [1.71, 1.66]}, "top_over_the_lowest_form_eV": {"r²SCAN": 3.35}}], "lowest_route_along_[-101]": {"hops_in_a_repeat": 39, "repeat_A": {"[-101]": 6.8, "[1-21]": 11.77}, "highest_hop": 4, "migration_barrier_eV": {"r²SCAN": 3.35, "PBEsol": 3.7, "RPBE": 3.11}}, "lowest_route_along_[1-21]": {"hops_in_a_repeat": 39, "repeat_A": {"[-101]": 6.8, "[1-21]": 11.77}, "highest_hop": 4, "migration_barrier_eV": {"r²SCAN": 3.35, "PBEsol": 3.7, "RPBE": 3.11}}}, {"defect": "Ti as an interstitial, or on a site beside an interstitial Ir atom", "searched": {"PET-MAD": {"starts": 311, "forms": 113, "paths": 690}, "r²SCAN": {"forms": 19, "paths": 7, "further_tops_looked_at": 13}}, "forms": [{"form": "A", "Ti": {"height_A": 1.06, "neighbours_A": {"N": [2.05, 2.1, 2.27], "Ir": [2.32]}, "next_atom_beyond_those_A": 2.74, "Voronoi_volume_A3": 13.8, "from_the_nearest_Ir_site_A": 2.22, "Bader_charge_e": 1.8}, "host_atoms_well_off_their_sites": 1, "over_the_lowest_form_eV": {"r²SCAN": 0.0}}, {"form": "B", "Ti": {"height_A": 1.28, "neighbours_A": {"N": [2.04, 2.05, 2.07]}, "next_atom_beyond_those_A": 2.64, "Voronoi_volume_A3": 13.0, "from_the_nearest_Ir_site_A": 2.64, "Bader_charge_e": 1.8}, "over_the_lowest_form_eV": {"r²SCAN": 0.29}}, {"form": "C", "Ti": {"height_A": 0.58, "neighbours_A": {"N": [2.08, 2.12, 2.17], "Ir": [2.34, 2.42, 2.49], "Si": [2.43]}, "next_atom_beyond_those_A": 2.69, "Voronoi_volume_A3": 11.5, "from_the_nearest_Ir_site_A": 2.05, "Bader_charge_e": 1.7}, "over_the_lowest_form_eV": {"r²SCAN": 1.75}}, {"form": "D", "Ti": {"height_A": 0.58, "neighbours_A": {"N": [2.09, 2.11, 2.23], "Ir": [2.28, 2.41, 2.61], "Si": [2.46]}, "next_atom_beyond_those_A": 2.66, "Voronoi_volume_A3": 11.6, "from_the_nearest_Ir_site_A": 2.05, "Bader_charge_e": 1.67}, "over_the_lowest_form_eV": {"r²SCAN": 1.82}}], "lowest_form_over_the_lowest_state_of_Ti_here_eV": {"r²SCAN": 0.0, "PBEsol": 0.0, "RPBE": 0.22}, "main_hops": [{"hop": 1, "between_forms": ["C", "B"], "atoms_that_move_A": [["Ti", 3.84]], "Ti_at_the_top": {"height_A": 0.5, "neighbours_A": {"N": [1.8]}, "next_atom_beyond_those_A": 2.29, "Voronoi_volume_A3": 13.2, "Bader_charge_e": 1.6}, "top_over_its_two_ends_eV": {"r²SCAN": [3.07, 4.53]}, "top_over_the_lowest_form_eV": {"r²SCAN": 4.82}}, {"hop": 2, "between_forms": ["D", "B"], "atoms_that_move_A": [["Ti", 3.81]], "Ti_at_the_top": {"height_A": 0.55, "neighbours_A": {"N": [1.81]}, "next_atom_beyond_those_A": 2.18, "Voronoi_volume_A3": 13.3, "Bader_charge_e": 1.6}, "top_over_its_two_ends_eV": {"r²SCAN": [3.48, 5.02]}, "top_over_the_lowest_form_eV": {"r²SCAN": 5.3}}], "lowest_route_along_[-101]": {"hops_in_a_repeat": 8, "repeat_A": {"[-101]": 13.59, "[1-21]": 0.0}, "highest_hop": 1, "migration_barrier_eV": {"r²SCAN": 4.82, "PBEsol": 4.94, "RPBE": 4.28}}, "lowest_route_along_[1-21]": {"hops_in_a_repeat": 8, "repeat_A": {"[-101]": 6.8, "[1-21]": 11.77}, "highest_hop": 2, "migration_barrier_eV": {"r²SCAN": 5.3, "PBEsol": 5.31, "RPBE": 4.74}}}], "result": {"in the perfect crystal": {"carried_in_r²SCAN_by": "Ti in place of Ir, with one Ir vacancy", "activation_energy_eV": {"r²SCAN": 4.43, "PBEsol": 4.8, "RPBE": 4.16}}, "along [-101]": {"carried_in_r²SCAN_by": "Ti in place of Ir, with one Ir vacancy", "activation_energy_eV": {"r²SCAN": 3.66, "PBEsol": 4.09, "RPBE": 3.37}}, "along [1-21]": {"carried_in_r²SCAN_by": "Ti in place of Ir, with one Ir vacancy", "activation_energy_eV": {"r²SCAN": 3.66, "PBEsol": 4.09, "RPBE": 3.37}}, "segregation_energy_eV_negative_if_bound": {"r²SCAN": -0.73, "PBEsol": -0.78, "RPBE": -0.66}, "easiest_top_over_the_lowest_state_in_the_perfect_crystal_eV": {"r²SCAN": 2.93, "PBEsol": 3.31, "RPBE": 2.71}, "easiest_direction_less_the_perfect_crystal_eV": {"r²SCAN": -0.77, "PBEsol": -0.7, "RPBE": -0.79}, "agreement": "The methods agree on the sign. In r²SCAN, PBEsol and RPBE the activation energy is lower along the interface. They span 0.09 eV, or 11% of the largest.", "with_the_segregation_energy_counted": {"about": "That difference plus the segregation energy is the change in the activation energy of the flux of Ti, while it's dilute and in equilibrium with the perfect crystal. A strongly bound one soon fills its sites, and then gains less.", "easiest_direction_less_the_perfect_crystal_eV": {"r²SCAN": -1.5, "PBEsol": -1.48, "RPBE": -1.45}, "agreement": "The methods agree on the sign. In r²SCAN, PBEsol and RPBE that flux has a lower activation energy along the interface. They span 0.05 eV, or 3% of the largest."}, "log10_rates": {"about": "The common logarithm of (kT/h) exp(−E/kT), per second, with that activation energy as E. The prefactor is assumed, and entropies and correlation are left out, so it may be off by a few powers of ten.", "at_100_C": {"easiest direction": {"r²SCAN": -36.5, "PBEsol": -42.3, "RPBE": -32.6, "spread": 9.7}, "perfect crystal": {"r²SCAN": -46.9, "PBEsol": -51.9, "RPBE": -43.3, "spread": 8.6}}, "at_400_C": {"easiest direction": {"r²SCAN": -14.3, "PBEsol": -17.5, "RPBE": -12.1, "spread": 5.4}, "perfect crystal": {"r²SCAN": -20.0, "PBEsol": -22.8, "RPBE": -18.0, "spread": 4.8}}}}, "structures": {"of": "Ti in place of Ir, with one Ir vacancy, at the interface, relaxed in r²SCAN", "cell_A": [[13.5935, 0.0, 0.0], [-6.7967, 11.7723, 0.0], [-0.6622, -0.2067, 22.9038]], "interface_at_z_A": 11.45, "symbols": "Si Si Si N N N N Si Si Si N N N N Si Si Si N N N N Si Si Si N N N N Si Si Si N N N N Si Si Si N N N N Ir Ir Ir Ir Ir Ir Ir Ir Ir Ir Ir Ir Ir Ir Ir Ir Ir Ir Ir Ir Ir Ir Ir Ir Ir Si Si Si N N N N Si Si Si N N N N Si Si Si N N N N Si Si Si N N N N Si Si Si N N N N Si Si Si N N N N Si Si Si N N N N Si Si Si N N N N Si Si Si N N N N Si Si Si N N N N Si Si Si N N N N Si Si Si N N N N Si Si Si N N N N Si Si Si N N N N Si Si Si N N N N Si Si Si N N N N Si Si Si N N N N Si Si Si N N N N Ir Ir Ir Ir Ir Ir Ir Ir Ir Ir Ir Ir Ir Ir Ir Ir Ir Ir Ir Ir Ir Ir Ir Ir Ir Ir Ir Ir Ir Ir Ir Ir Ir Ir Ir Ir Ir Ir Ir Ir Ir Ir Ir Ir Ir Ir Ir Ir Ir Ir Ir Ir Ir Ir Ir Ir Ir Ir Ir Ir Ir Ir Ir Ir Ir Ir Ir Ir Ir Ir Ir Ir Ir Ir Ir Ir Ir Ir Ir Ir Ir Ir Ir Ir Ir Ir Ir Ir Ir Ir Ir Ir Ir Ir Ir Ir Ir Ir Ti", "lowest_form_A": [[5.61, 6.45, 21.14], [5.18, 9.52, 21.12], [2.74, 7.61, 21.11], [4.51, 7.86, 21.19], [11.26, 1.14, 21.0], [6.98, 1.46, 20.96], [1.95, 9.21, 21.02], [-1.27, 10.36, 20.98], [5.24, 1.58, 21.0], [2.8, -0.15, 21.0], [4.52, 0.0, 20.96], [4.64, 4.96, 21.06], [0.15, 5.29, 21.01], [2.03, 1.41, 20.97], [-1.24, 2.53, 21.11], [-1.59, 5.54, 21.11], [9.57, 3.73, 21.11], [-2.28, 3.93, 21.22], [-2.25, 8.92, 20.96], [6.96, 9.41, 21.05], [8.92, 5.37, 21.01], [7.89, 1.44, 22.43], [1.34, 10.04, 22.41], [10.64, 0.28, 22.38], [8.87, -0.08, 22.37], [2.16, 6.59, 22.36], [6.79, 6.45, 22.38], [4.59, 10.53, 22.36], [1.22, 5.18, 22.38], [1.6, 2.21, 22.44], [4.23, 4.0, 22.45], [2.43, 3.82, 22.38], [-4.42, 10.78, 22.41], [-0.33, 10.41, 22.4], [4.72, 2.36, 22.41], [-5.6, 9.54, 22.44], [8.48, 6.34, 22.39], [-2.73, 8.15, 22.43], [-4.55, 8.06, 22.38], [9.01, 2.8, 22.5], [-0.15, 2.51, 22.5], [-2.12, 6.49, 22.5], [-5.7, 11.15, 1.58], [-0.18, 1.79, 1.44], [-1.62, 4.13, 1.64], [-2.97, 6.34, 1.38], [-4.31, 8.73, 1.58], [-3.0, 11.2, 1.44], [2.47, 1.74, 1.69], [0.95, 4.2, 1.37], [-0.32, 6.56, 1.46], [-1.6, 8.89, 1.68], [-0.25, 11.19, 1.43], [5.17, 1.8, 1.44], [3.69, 4.16, 1.59], [2.48, 6.6, 1.52], [1.13, 8.88, 1.57], [2.54, 11.29, 1.57], [7.84, 1.79, 1.68], [6.49, 4.16, 1.58], [5.15, 6.51, 1.66], [3.84, 8.86, 1.64], [5.26, 11.12, 1.53], [10.74, 1.87, 1.39], [9.22, 4.05, 1.47], [7.77, 6.46, 1.53], [6.52, 8.82, 1.66], [5.83, 6.32, 12.47], [5.26, 9.52, 12.42], [3.25, 6.9, 12.5], [4.8, 7.82, 12.47], [11.62, 1.09, 12.51], [6.9, 1.4, 12.48], [2.17, 9.66, 11.99], [-1.03, 10.34, 12.2], [5.25, 1.8, 12.38], [-4.01, 11.49, 12.42], [4.55, 0.07, 12.28], [4.3, 5.4, 12.65], [0.2, 5.39, 12.51], [1.88, 1.22, 12.52], [-1.11, 2.56, 12.5], [-1.51, 5.5, 12.48], [9.44, 3.76, 12.46], [-2.34, 3.85, 12.5], [-2.1, 8.91, 12.28], [7.04, 9.31, 12.33], [9.04, 5.41, 12.51], [8.02, 1.42, 13.78], [1.62, 10.22, 13.67], [10.91, 0.22, 13.79], [9.13, 0.05, 13.7], [2.28, 6.74, 13.91], [6.7, 6.36, 13.94], [4.8, 10.36, 13.87], [1.21, 5.32, 13.86], [1.55, 2.27, 13.85], [3.97, 4.17, 13.86], [2.26, 3.9, 13.77], [-4.46, 10.68, 13.88], [-0.15, 10.32, 13.74], [4.74, 2.59, 13.84], [-5.52, 9.3, 13.77], [8.47, 6.28, 13.85], [-2.69, 8.07, 13.72], [-4.46, 7.9, 13.73], [9.01, 2.88, 13.88], [-0.16, 2.58, 13.95], [-2.02, 6.43, 13.86], [5.61, 6.4, 15.32], [5.29, 9.47, 15.28], [2.78, 7.68, 15.27], [4.56, 7.84, 15.24], [11.37, 1.05, 15.28], [7.04, 1.45, 15.25], [2.07, 9.31, 15.16], [-1.17, 10.34, 15.19], [5.28, 1.65, 15.25], [-3.99, 11.6, 15.28], [4.57, 0.02, 15.18], [4.55, 4.98, 15.31], [0.23, 5.38, 15.31], [2.05, 1.43, 15.3], [-1.21, 2.51, 15.33], [-1.54, 5.56, 15.3], [9.57, 3.75, 15.3], [-2.26, 3.94, 15.28], [-2.2, 8.9, 15.21], [7.06, 9.3, 15.24], [8.89, 5.38, 15.31], [8.03, 1.44, 16.69], [1.56, 10.16, 16.64], [10.85, 0.19, 16.7], [9.08, 0.01, 16.67], [2.26, 6.84, 16.72], [6.59, 6.41, 16.76], [4.79, 10.34, 16.72], [1.23, 5.39, 16.73], [1.55, 2.32, 16.73], [4.04, 4.12, 16.74], [2.28, 3.94, 16.72], [-4.52, 10.74, 16.71], [-0.2, 10.32, 16.65], [4.78, 2.51, 16.7], [-5.56, 9.3, 16.7], [8.36, 6.24, 16.73], [-2.74, 8.05, 16.66], [-4.51, 7.86, 16.69], [9.06, 2.9, 16.74], [-0.22, 2.49, 16.77], [-2.02, 6.43, 16.73], [5.58, 6.43, 18.2], [5.25, 9.48, 18.18], [2.77, 7.68, 18.17], [4.54, 7.86, 18.19], [11.34, 1.04, 18.15], [7.03, 1.46, 18.13], [2.03, 9.3, 18.11], [-1.21, 10.34, 18.1], [5.26, 1.63, 18.13], [-4.03, 11.6, 18.15], [4.54, 0.01, 18.1], [4.55, 4.98, 18.18], [0.23, 5.4, 18.16], [2.03, 1.45, 18.16], [-1.22, 2.5, 18.19], [-1.54, 5.56, 18.18], [9.56, 3.75, 18.19], [-2.26, 3.94, 18.21], [-2.24, 8.89, 18.11], [7.02, 9.32, 18.14], [8.83, 5.37, 18.17], [8.02, 1.45, 19.57], [1.53, 10.14, 19.57], [10.83, 0.19, 19.58], [9.06, 0.0, 19.61], [2.26, 6.81, 19.61], [6.57, 6.43, 19.64], [4.74, 10.34, 19.61], [1.21, 5.38, 19.6], [1.53, 2.32, 19.58], [4.05, 4.12, 19.62], [2.26, 3.95, 19.64], [-4.54, 10.74, 19.58], [-0.23, 10.33, 19.55], [4.76, 2.5, 19.57], [-5.6, 9.31, 19.6], [8.33, 6.23, 19.6], [-2.77, 8.04, 19.56], [-4.55, 7.86, 19.62], [9.05, 2.9, 19.63], [-0.24, 2.48, 19.64], [-2.03, 6.42, 19.63], [-4.34, 10.39, 3.75], [1.08, 0.98, 3.81], [-0.27, 3.34, 3.79], [-1.62, 5.71, 3.81], [-2.98, 8.04, 3.81], [-1.64, 10.46, 3.76], [3.85, 0.97, 3.74], [2.42, 3.34, 3.82], [1.06, 5.7, 3.64], [-0.26, 8.05, 3.79], [1.09, 10.44, 3.75], [6.49, 0.97, 3.75], [5.14, 3.34, 3.75], [3.76, 5.71, 3.78], [2.42, 8.08, 3.78], [3.82, 10.45, 3.77], [9.24, 1.02, 3.84], [7.89, 3.37, 3.79], [6.52, 5.69, 3.79], [5.16, 8.06, 3.83], [6.54, 10.42, 3.79], [11.96, 1.02, 3.64], [10.61, 3.36, 3.81], [9.27, 5.69, 3.65], [7.9, 8.04, 3.78], [-3.01, 9.62, 5.98], [2.42, 0.21, 6.0], [1.06, 2.55, 6.01], [-0.26, 4.91, 5.98], [-1.63, 7.27, 6.0], [-0.29, 9.64, 6.0], [5.14, 0.21, 6.02], [3.81, 2.56, 5.96], [2.43, 4.93, 5.97], [1.1, 7.28, 6.0], [2.42, 9.64, 5.99], [7.86, 0.21, 5.99], [6.53, 2.56, 5.97], [5.14, 4.9, 5.97], [3.77, 7.28, 6.02], [5.16, 9.63, 6.03], [10.61, 0.2, 6.0], [9.24, 2.59, 6.01], [7.87, 4.93, 5.99], [6.51, 7.26, 6.01], [-5.72, 9.62, 5.97], [-0.3, 0.2, 6.0], [-1.65, 2.55, 5.98], [-3.01, 4.93, 5.98], [-4.38, 7.26, 5.95], [-1.66, 8.88, 8.22], [-3.01, 11.17, 8.18], [2.43, 1.74, 8.25], [1.07, 4.14, 8.21], [-0.27, 6.49, 8.18], [1.04, 8.85, 8.21], [-0.29, 11.21, 8.26], [5.17, 1.78, 8.18], [3.78, 4.13, 8.17], [2.4, 6.49, 8.35], [3.75, 8.84, 8.21], [2.42, 11.19, 8.19], [7.9, 1.79, 8.19], [6.51, 4.13, 8.18], [5.13, 6.46, 8.18], [6.49, 8.84, 8.22], [5.14, 11.17, 8.33], [10.61, 1.79, 8.23], [9.24, 4.16, 8.23], [7.88, 6.53, 8.26], [-4.38, 8.84, 8.23], [-5.75, 11.23, 8.2], [-0.3, 1.76, 8.22], [-1.63, 4.15, 8.15], [-3.08, 6.54, 8.2], [-0.34, 8.03, 10.34], [3.92, 0.88, 10.31], [2.46, 3.33, 10.33], [0.95, 5.61, 10.54], [2.28, 8.02, 10.68], [0.85, 10.36, 10.59], [6.71, 1.03, 10.4], [5.18, 3.27, 10.42], [3.8, 5.56, 10.49], [5.04, 7.97, 10.33], [3.72, 10.34, 10.65], [9.26, 0.98, 10.33], [7.94, 3.37, 10.43], [6.51, 5.69, 10.37], [7.8, 8.12, 10.5], [6.54, 10.46, 10.5], [11.87, 0.92, 10.48], [10.69, 3.41, 10.42], [9.2, 5.8, 10.5], [-2.98, 8.21, 10.47], [-4.39, 10.46, 10.33], [-0.19, 3.18, 10.4], [-1.71, 5.82, 10.24], [1.15, 1.05, 10.73]], "top_of_the_easiest_route_A": [[5.61, 6.45, 21.14], [5.18, 9.52, 21.12], [2.74, 7.61, 21.11], [4.51, 7.86, 21.19], [11.26, 1.14, 21.0], [6.98, 1.46, 20.96], [1.95, 9.21, 21.02], [-1.27, 10.36, 20.98], [5.24, 1.58, 21.0], [2.8, -0.15, 21.0], [4.52, 0.0, 20.96], [4.64, 4.96, 21.06], [0.15, 5.29, 21.01], [2.03, 1.41, 20.97], [-1.24, 2.53, 21.11], [-1.59, 5.54, 21.11], [9.57, 3.73, 21.11], [-2.28, 3.93, 21.22], [-2.25, 8.92, 20.96], [6.96, 9.41, 21.05], [8.92, 5.37, 21.01], [7.89, 1.44, 22.43], [1.34, 10.04, 22.41], [10.64, 0.28, 22.38], [8.87, -0.08, 22.37], [2.16, 6.59, 22.36], [6.79, 6.45, 22.38], [4.59, 10.53, 22.36], [1.22, 5.18, 22.38], [1.6, 2.21, 22.44], [4.23, 4.0, 22.45], [2.43, 3.82, 22.38], [-4.42, 10.78, 22.41], [-0.33, 10.41, 22.4], [4.72, 2.36, 22.41], [-5.6, 9.54, 22.44], [8.48, 6.34, 22.39], [-2.73, 8.15, 22.43], [-4.55, 8.06, 22.38], [9.01, 2.8, 22.5], [-0.15, 2.51, 22.5], [-2.12, 6.49, 22.5], [-5.7, 11.15, 1.58], [-0.18, 1.79, 1.44], [-1.62, 4.13, 1.64], [-2.97, 6.34, 1.38], [-4.31, 8.73, 1.58], [-3.0, 11.2, 1.44], [2.47, 1.74, 1.69], [0.95, 4.2, 1.37], [-0.32, 6.56, 1.46], [-1.6, 8.89, 1.68], [-0.25, 11.19, 1.43], [5.17, 1.8, 1.44], [3.69, 4.16, 1.59], [2.48, 6.6, 1.52], [1.13, 8.88, 1.57], [2.54, 11.29, 1.57], [7.84, 1.79, 1.68], [6.49, 4.16, 1.58], [5.15, 6.51, 1.66], [3.84, 8.86, 1.64], [5.26, 11.12, 1.53], [10.74, 1.87, 1.39], [9.22, 4.05, 1.47], [7.77, 6.46, 1.53], [6.52, 8.82, 1.66], [5.81, 6.3, 12.47], [5.26, 9.53, 12.44], [3.26, 6.91, 12.54], [4.8, 7.82, 12.47], [11.59, 1.1, 12.51], [6.81, 1.34, 12.5], [2.16, 9.65, 11.96], [-1.43, 10.36, 12.44], [5.17, 1.82, 12.41], [-4.2, 11.55, 12.44], [4.33, 0.18, 12.49], [4.28, 5.4, 12.65], [0.11, 5.38, 12.66], [1.71, 1.25, 12.48], [-1.16, 2.58, 12.46], [-1.61, 5.52, 12.48], [9.37, 3.76, 12.45], [-2.4, 3.86, 12.48], [-2.35, 8.89, 12.47], [7.02, 9.32, 12.36], [9.01, 5.42, 12.53], [7.96, 1.42, 13.77], [1.55, 10.22, 13.64], [10.87, 0.22, 13.78], [9.08, 0.05, 13.68], [2.25, 6.73, 13.93], [6.65, 6.32, 13.96], [4.76, 10.36, 13.88], [1.16, 5.32, 13.97], [1.47, 2.3, 13.81], [3.93, 4.19, 13.89], [2.21, 3.92, 13.79], [-4.57, 10.7, 13.9], [-0.24, 10.32, 13.74], [4.71, 2.63, 13.87], [-5.58, 9.29, 13.81], [8.4, 6.25, 13.88], [-2.82, 8.02, 13.84], [-4.57, 7.87, 13.83], [8.95, 2.87, 13.87], [-0.23, 2.63, 13.92], [-2.11, 6.42, 13.9], [5.57, 6.41, 15.33], [5.25, 9.48, 15.3], [2.74, 7.7, 15.28], [4.52, 7.85, 15.25], [11.33, 1.05, 15.27], [7.0, 1.45, 15.26], [2.01, 9.32, 15.14], [-1.23, 10.33, 15.23], [5.24, 1.66, 15.26], [-4.05, 11.6, 15.28], [4.52, 0.02, 15.21], [4.5, 5.0, 15.34], [0.18, 5.4, 15.39], [2.01, 1.45, 15.27], [-1.25, 2.51, 15.31], [-1.59, 5.56, 15.33], [9.52, 3.74, 15.3], [-2.31, 3.93, 15.28], [-2.27, 8.89, 15.28], [7.0, 9.29, 15.27], [8.84, 5.37, 15.33], [8.0, 1.44, 16.69], [1.54, 10.16, 16.64], [10.81, 0.2, 16.7], [9.05, 0.01, 16.66], [2.22, 6.86, 16.74], [6.56, 6.41, 16.77], [4.75, 10.34, 16.73], [1.2, 5.4, 16.77], [1.52, 2.32, 16.71], [4.01, 4.13, 16.76], [2.24, 3.95, 16.74], [-4.57, 10.74, 16.72], [-0.23, 10.32, 16.67], [4.75, 2.51, 16.72], [-5.6, 9.29, 16.71], [8.33, 6.24, 16.74], [-2.79, 8.05, 16.72], [-4.55, 7.86, 16.73], [9.03, 2.89, 16.74], [-0.25, 2.49, 16.75], [-2.06, 6.43, 16.77], [5.56, 6.43, 18.21], [5.23, 9.49, 18.18], [2.75, 7.68, 18.18], [4.52, 7.86, 18.2], [11.32, 1.05, 18.14], [7.01, 1.46, 18.14], [2.02, 9.3, 18.11], [-1.23, 10.34, 18.12], [5.24, 1.63, 18.14], [-4.05, 11.6, 18.14], [4.52, 0.01, 18.11], [4.53, 4.98, 18.19], [0.2, 5.4, 18.2], [2.01, 1.45, 18.14], [-1.24, 2.5, 18.19], [-1.57, 5.56, 18.2], [9.54, 3.75, 18.19], [-2.28, 3.93, 18.21], [-2.26, 8.9, 18.15], [7.0, 9.32, 18.16], [8.8, 5.36, 18.18], [8.01, 1.45, 19.57], [1.52, 10.15, 19.57], [10.82, 0.2, 19.58], [9.05, 0.0, 19.61], [2.25, 6.81, 19.61], [6.56, 6.43, 19.64], [4.73, 10.35, 19.62], [1.2, 5.38, 19.61], [1.52, 2.32, 19.58], [4.04, 4.12, 19.63], [2.26, 3.94, 19.65], [-4.55, 10.74, 19.58], [-0.24, 10.33, 19.56], [4.75, 2.5, 19.58], [-5.61, 9.31, 19.6], [8.32, 6.23, 19.61], [-2.79, 8.04, 19.58], [-4.56, 7.86, 19.64], [9.04, 2.9, 19.63], [-0.25, 2.48, 19.64], [-2.05, 6.42, 19.64], [-4.33, 10.39, 3.74], [1.07, 0.99, 3.79], [-0.26, 3.35, 3.81], [-1.61, 5.69, 3.8], [-2.97, 8.03, 3.81], [-1.62, 10.46, 3.74], [3.87, 0.97, 3.74], [2.42, 3.35, 3.84], [1.07, 5.68, 3.64], [-0.25, 8.04, 3.78], [1.11, 10.44, 3.74], [6.5, 0.97, 3.74], [5.14, 3.35, 3.75], [3.77, 5.71, 3.79], [2.43, 8.07, 3.78], [3.85, 10.46, 3.76], [9.28, 1.03, 3.8], [7.9, 3.37, 3.78], [6.53, 5.68, 3.78], [5.17, 8.06, 3.82], [6.55, 10.42, 3.8], [11.98, 1.02, 3.63], [10.62, 3.36, 3.8], [9.27, 5.69, 3.64], [7.91, 8.03, 3.77], [-2.99, 9.62, 5.93], [2.44, 0.21, 5.96], [1.09, 2.54, 6.03], [-0.26, 4.91, 5.97], [-1.61, 7.26, 5.98], [-0.26, 9.61, 5.96], [5.17, 0.22, 5.99], [3.8, 2.57, 5.98], [2.41, 4.92, 6.02], [1.09, 7.23, 6.04], [2.46, 9.64, 5.95], [7.9, 0.22, 5.93], [6.54, 2.56, 5.97], [5.16, 4.9, 5.95], [3.8, 7.28, 6.02], [5.19, 9.63, 6.01], [10.64, 0.2, 5.97], [9.26, 2.58, 6.0], [7.88, 4.94, 5.98], [6.53, 7.27, 6.0], [-5.68, 9.63, 5.98], [-0.27, 0.2, 6.0], [-1.62, 2.54, 5.97], [-2.99, 4.94, 5.98], [-4.36, 7.26, 5.95], [-1.63, 8.82, 8.1], [-2.97, 11.17, 8.12], [2.47, 1.74, 8.2], [0.44, 5.38, 8.65], [1.11, 8.86, 8.12], [-0.18, 11.25, 8.14], [5.19, 1.78, 8.18], [3.8, 4.15, 8.18], [2.56, 6.55, 8.28], [3.83, 8.88, 8.18], [2.48, 11.2, 8.14], [7.91, 1.79, 8.19], [6.53, 4.13, 8.17], [5.21, 6.48, 8.17], [6.54, 8.85, 8.22], [5.19, 11.18, 8.32], [10.64, 1.76, 8.21], [9.24, 4.16, 8.22], [7.91, 6.53, 8.25], [-4.34, 8.83, 8.22], [-5.7, 11.22, 8.21], [-0.26, 1.72, 8.21], [-1.69, 4.1, 8.11], [-3.06, 6.54, 8.17], [-0.23, 7.9, 10.1], [-1.46, 10.4, 10.17], [3.97, 0.88, 10.39], [2.34, 3.45, 10.14], [2.32, 7.97, 10.66], [1.17, 10.36, 10.34], [6.72, 0.97, 10.44], [5.2, 3.28, 10.4], [3.79, 5.54, 10.48], [5.09, 8.0, 10.33], [3.82, 10.38, 10.66], [9.3, 0.98, 10.33], [7.92, 3.36, 10.42], [6.55, 5.68, 10.39], [7.86, 8.11, 10.48], [6.6, 10.42, 10.49], [11.91, 0.95, 10.49], [10.64, 3.4, 10.4], [9.21, 5.8, 10.49], [-2.86, 8.17, 10.52], [-4.33, 10.46, 10.34], [1.21, 1.12, 10.47], [-0.25, 3.32, 10.29], [-1.64, 5.79, 10.2], [1.02, 5.69, 11.0]]}, "run_times": ["search for forms and paths on the learned potential PET-MAD, 26 runs (107 to 294 atoms): 3 to 9,258 s each on 8 vCPUs (AMD EPYC, AMD EPYC 9755, Intel Xeon).", "search for forms and paths on the learned potential PET-MAD, 3 runs (292 to 294 atoms): 92 to 27,638 s each on 16 vCPUs (AMD EPYC, AMD EPYC 9755).", "force constants on the learned potential PET-MAD, from which DFT's optimiser starts, 27 runs (292 to 294 atoms): 125 to 789 s each on 8 vCPUs (AMD EPYC, AMD EPYC 9755, Intel Xeon).", "r²SCAN relaxations of forms, paths and saddles in the DFT code, 31 runs (292 to 294 atoms): 30 to 340 s each on one H100.", "r²SCAN single point, with a search for lower electronic states, in the DFT code, 24 runs (107 to 294 atoms): 44 to 119 s each on one H100.", "PBEsol stresses of the perfect crystal, for its lattice, in the DFT code (1 atoms): 5 s on 16 vCPUs (AMD EPYC).", "PBEsol single point, with a search for lower electronic states, in the DFT code, 11 runs (107 to 294 atoms): 23 to 55 s each on one H100.", "RPBE stresses of the perfect crystal, for its lattice, in the DFT code (1 atoms): 5 s on 16 vCPUs (AMD EPYC).", "RPBE single point, with a search for lower electronic states, in the DFT code, 11 runs (107 to 294 atoms): 23 to 57 s each on one H100.", "r²SCAN single point, with a search for lower electronic states, in the DFT code, 2 runs (108 to 293 atoms): 49 to 99 s each on one H200.", "PBEsol single point, with a search for lower electronic states, in the DFT code, 2 runs (108 to 293 atoms): 20 to 51 s each on one H200.", "RPBE single point, with a search for lower electronic states, in the DFT code, 2 runs (108 to 293 atoms): 27 to 45 s each on one H200.", "r²SCAN relaxations of forms, paths and saddles in the DFT code, 10 runs (107 to 108 atoms): 241 to 1,097 s each on 8 vCPUs (AMD EPYC, AMD EPYC 9755)."]}